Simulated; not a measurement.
{"formula": "ScCuAl", "space_group": "P-62m", "property": "orbital make-up of the electronic states", "method": {"name": "r²SCAN, with Löwdin's projections of the states", "program": "our DFT code", "known_error": "In our tests on 61 crystals, our DFT code and VASP agreed within 0.05 eV on a centre and 1 point on a share nine times in ten, but another choice of orbitals often changes a share by 10 to 60% of itself, and typically moves a centre by 0.1 eV, or by 0.3 for an early metal's d and 0.7 for a metal's p."}, "notes": ["Our DFT code projects the states on free atoms' orbitals, made orthogonal by Löwdin's method, and our own script averages over energy, so counts and shares are approximate.", "A shell's centre is the mean energy of the middle 80% of its filled states, over all its element's atoms, and its marks are the means around their 10% and 90% points. Its count includes its share of the bonds, so a formally empty shell has one too.", "Energies are from the Fermi level, and states are counted down to −12 eV, or −17 for Sc 3d and Al 3p. A shell may have gaps between its marks, so its centre is a mean and needn't be a level. Weight in a distant band can pull a mark far out, and the centre too.", "Densities of states are of both spins, and are converged to about 5%, except beside narrow peaks and in dips. Those at the Fermi level are averaged over about 0.1 eV, so beside a steep edge they take in its tail.", "The rest of the states lies in shells that aren't named, such as most elements' outer s, or in no orbital, as between the atoms. Most metals' empty p shells aren't projected on, so their neighbours' counts and shares take in part of that weight.", "The d shell of Sc is wide enough to take in part of the neighbours' states, so its weight in the filled states and at the Fermi level can be too high."], "caution": "The crystal's structure or ground state is in some doubt; see the notes after the results.", "values": {"filled_shells": {"Sc 3d": {"electrons_per_atom": 1.9, "centre_eV": -1.88, "lower_mark_eV": -4.8, "upper_mark_eV": -0.3}, "Cu 3d": {"electrons_per_atom": 9.7, "centre_eV": -3.67, "lower_mark_eV": -4.3, "upper_mark_eV": -3.0}, "Al 3p": {"electrons_per_atom": 2.7, "centre_eV": -2.77, "lower_mark_eV": -6.2, "upper_mark_eV": -0.5}}, "states_at_the_fermi_level_per_eV_per_atom": 0.37, "mean_states_per_eV_per_atom_in_ranges_from_the_fermi_level": {"−1.5 to 0 eV": 0.55, "−0.3 to 0 eV": 0.49, "0 to 0.3 eV": 0.33, "0 to 1.5 eV": 0.57}, "shares_at_the_fermi_level_percent": {"Sc 3d": 52, "Al 3p": 23, "Cu 3d": 6, "the rest": 19}, "states_at_the_fermi_level_per_eV_per_atom_of_its_element": {"Sc 3d": 0.57, "Cu 3d": 0.066, "Al 3p": 0.26}}, "structure": {"cell": {"a": 6.935, "c": 3.563}, "sites": [["Sc", "3f", 0.4102, 0, 0], ["Cu", "1a", 0, 0, 0], ["Cu", "2d", "1/3", "2/3", 0.5], ["Al", "3g", 0.7491, 0, 0.5]], "relaxed_in": "r²SCAN", "starting_structure": "a calculated one from the Alexandria database"}, "ground_state": {"method": "r²SCAN", "program": "our DFT code", "energy_above_hull_meV_per_atom": 0, "magnetic_order": "none"}, "notes_on_the_results": {"notes": ["Within 1.5 eV of the Fermi level the density of states, per eV and atom and averaged over about 0.1 eV, is highest (1.06) at +1.20 eV. Within 1.5 eV of the Fermi level it is lowest (0.33) at +0.15 eV.", "The remaining notes are on the crystal's structure and ground state.", "Learned potentials relaxed some other structures of this formula and put them higher, and DFT didn't calculate them, so one may still be lower."]}, "run_times": {"this_property": ["Our DFT code, r²SCAN single point with density of states (9 atoms, 360 k-points, 2,178-point k-mesh for the density of states): 51 s on 4 vCPUs (AMD EPYC)."]}}